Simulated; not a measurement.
{"material": "ZnS₀.₄₃₇₅Se₀.₅₆₂₅/GaAs on GaAs(110)", "family": "junctions between semiconductors of different families", "design": {"substrate": "GaAs", "face": "110", "first": "ZnS0.4375Se0.5625", "second": "GaAs"}, "junction": "ZnS₀.₄₃₇₅Se₀.₅₆₂₅/GaAs on GaAs(110)", "substrate": "GaAs", "face": "110", "method": "VASP. Each layer is strained to the substrate's lattice and relaxed in r²SCAN+rVV10. Its band edges are HSE06's, plus the shift that spin–orbit coupling gives the valence edge in r²SCAN. A superlattice of the two, relaxed in r²SCAN, lines them up. An alloy's conduction edge is the centre of its lowest unfolded valley. Its valence edge comes from the centre of its cell's three top levels, split again by the standard three-band formula, with its parents' calculated splitting under this strain and the cell's own strength of spin–orbit coupling.", "check_against_measurements": {"summary": "Against 14 measured junctions between families, the barrier for holes missed by 0.38 eV on average and by up to 0.75. Ten have germanium or its tin alloy as one side, six of them from one laboratory, and all ten steps came out too large in size. Only two join a III–V to a II–VI, and both came out about 0.2 eV too small. The other two, with silicon and copper chloride, came out 0.6 eV too small, and silicon-rich layers were left out of these rules after that was seen. Ten were measured on (001), where the offset depends on the interface's make-up, and all were calculated on (110). Barriers for electrons missed by 0.34 on average, their changes were no better than predicting none, and the gaps weren't scored.", "properties": {"barrier for holes": {"bar": "missed, with values 0.38 eV off on average against a bar of 0.34, though its error in a change is 0.17 where predicting no change has 0.49", "least_change_taken_as_resolved": "0.65 eV"}}, "failed": {"barrier for electrons": "an error in a change of 0.34 eV, against a bar of 0.17 and 0.33 for predicting no change"}}, "limits": "The atoms are at rest and the interfaces abrupt. Each layer is taken as coherent and uniform, whether or not it could be grown so. This method's gaps are mostly too small, by up to about 0.3 eV in cubic III–V compounds, 0.5 in cubic II–VI ones and 0.9 in ZnO, so it can close a narrow gap that is really open. Real interfaces between families mix and dope each other, which is left out. Against the centre of the top levels in cells of 256 atoms, in r²SCAN without spin–orbit coupling, an alloy's valence edge was mostly within 0.04 eV, but up to 0.12 too low in alloys of very unlike anions, whose highest, partly localised level lay up to 0.18 above it. The small cell also mixes the valleys, so the conduction edge can lie 0.3 eV above the cell's lowest level, and is then uncertain by about 0.1.", "definition": "A barrier is the step in energy that a carrier meets in passing from the first layer into the second, as the mean of the superlattice's two interfaces. For electrons it is the second layer's conduction edge less the first's, and for holes the first layer's valence edge less the second's.", "barriers_eV": {"HSE06": {"electrons": -0.005, "holes": -1.055}, "HSE06 with spin–orbit coupling": {"electrons": -0.005, "holes": -1.118}}, "alignment_as_calculated": "of type I, with both carriers in the second layer, though its smaller barrier is near enough to zero for the method's error to change the type", "first_layer": {"material": "ZnS0.4375Se0.5625", "cell": "one special quasirandom structure of 32 atoms", "unstrained_a_by_Vegards_law_A": 5.526, "mean_strain_in_plane_percent": 2.26, "strain_along_growth_axis_percent": -1.58, "mean_tensile_stress_in_plane_GPa": 3.0, "mean_bond_lengths_A": {"Zn–S": 2.365, "Zn–Se": 2.459}, "band_gap_eV": {"HSE06": 2.472, "HSE06 with spin–orbit coupling": 2.427}, "HSE06_valleys_above_conduction_edge_eV": {"Γ": [0.0], "L": [1.16, 1.16, 1.43, 1.43], "X": [1.37, 1.37, 1.34], "Δ": [1.51, 1.51, 1.47]}, "splitting_of_top_two_valence_bands_from_its_parents_under_this_strain_eV": 0.177, "small_cells_own_highest_level_above_the_valence_edge_eV": 0.009, "structure_before_relaxing": {"cell_A": [[7.992, 0.0, 0.0], [0.0, 11.302, 0.0], [0.0, 0.0, 7.711]], "symbols": ["Zn", "S", "Zn", "S", "Zn", "Se", "Zn", "Se", "Zn", "S", "Zn", "S", "Zn", "Se", "Zn", "S", "Zn", "Se", "Zn", "Se", "Zn", "Se", "Zn", "Se", "Zn", "S", "Zn", "S", "Zn", "Se", "Zn", "Se"], "positions_A": [[0.0, 0.0, 0.964], [0.0, 1.413, 2.892], [1.998, 2.826, 2.892], [1.998, 4.238, 0.964], [0.0, 0.0, 4.819], [0.0, 1.413, 6.747], [1.998, 2.826, 6.747], [1.998, 4.238, 4.819], [0.0, 5.651, 0.964], [0.0, 7.064, 2.892], [1.998, 8.476, 2.892], [1.998, 9.889, 0.964], [0.0, 5.651, 4.819], [0.0, 7.064, 6.747], [1.998, 8.476, 6.747], [1.998, 9.889, 4.819], [3.996, 0.0, 0.964], [3.996, 1.413, 2.892], [5.994, 2.826, 2.892], [5.994, 4.238, 0.964], [3.996, 0.0, 4.819], [3.996, 1.413, 6.747], [5.994, 2.826, 6.747], [5.994, 4.238, 4.819], [3.996, 5.651, 0.964], [3.996, 7.064, 2.892], [5.994, 8.476, 2.892], [5.994, 9.889, 0.964], [3.996, 5.651, 4.819], [3.996, 7.064, 6.747], [5.994, 8.476, 6.747], [5.994, 9.889, 4.819]]}, "structure_after_relaxing": {"cell_A": [[7.992, 0.0, 0.0], [0.0, 11.302, 0.0], [0.0, 0.0, 7.691]], "symbols": ["Zn", "S", "Zn", "S", "Zn", "Se", "Zn", "Se", "Zn", "S", "Zn", "S", "Zn", "Se", "Zn", "S", "Zn", "Se", "Zn", "Se", "Zn", "Se", "Zn", "Se", "Zn", "S", "Zn", "S", "Zn", "Se", "Zn", "Se"], "positions_A": [[0.004, -0.086, 1.022], [0.026, 1.388, 2.86], [1.937, 2.792, 2.822], [1.988, 4.271, 0.996], [0.073, -0.02, 4.738], [0.019, 1.393, 6.746], [1.993, 2.873, 6.802], [1.989, 4.27, 4.783], [0.072, 5.651, 1.025], [0.019, 7.119, 2.862], [1.996, 8.461, 2.878], [1.988, 9.888, 0.993], [0.003, 5.718, 4.741], [0.021, 7.113, 6.75], [1.988, 8.579, 6.732], [1.984, 9.882, 4.773], [3.995, -0.14, 0.973], [3.98, 1.402, 2.863], [6.066, 2.724, 2.879], [6.001, 4.278, 0.989], [3.921, -0.077, 4.794], [3.972, 1.393, 6.749], [5.993, 2.804, 6.731], [6.002, 4.273, 4.776], [3.922, 5.643, 1.032], [3.975, 7.119, 2.863], [5.994, 8.399, 2.825], [6.005, 9.889, 0.999], [3.991, 5.707, 4.734], [3.976, 7.115, 6.748], [6.004, 8.515, 6.801], [6.004, 9.893, 4.779]]}}, "second_layer": {"material": "GaAs", "cell": "four atoms", "unstrained_a_by_Vegards_law_A": 5.651, "mean_strain_in_plane_percent": 0.0, "strain_along_growth_axis_percent": -0.0, "mean_tensile_stress_in_plane_GPa": -0.0, "mean_bond_lengths_A": {"Ga–As": 2.447}, "band_gap_eV": {"HSE06": 1.412, "HSE06 with spin–orbit coupling": 1.304}, "HSE06_valleys_above_conduction_edge_eV": {"Γ": [-0.0], "L": [0.35, 0.35, 0.35, 0.35], "Δ": [0.62, 0.62, 0.62], "X": [0.65, 0.65, 0.65]}, "r2SCAN_splitting_of_top_two_valence_bands_eV": 0.0, "structure_before_relaxing": {"cell_A": [[3.996, 0.0, 0.0], [0.0, 5.651, 0.0], [0.0, 0.0, 3.996]], "symbols": ["Ga", "As", "Ga", "As"], "positions_A": [[0.0, 0.0, 0.999], [0.0, 1.413, 2.997], [1.998, 2.826, 2.997], [1.998, 4.238, 0.999]]}, "structure_after_relaxing": {"cell_A": [[3.996, 0.0, 0.0], [0.0, 5.651, 0.0], [0.0, 0.0, 3.996]], "symbols": ["Ga", "As", "Ga", "As"], "positions_A": [[0.0, 0.0, 0.999], [0.0, 1.413, 2.997], [1.998, 2.826, 2.997], [1.998, 4.238, 0.999]]}}, "superlattice_before_relaxing": {"cell_A": [[7.992, 0.0, 0.0], [0.0, 11.302, 0.0], [0.0, 0.0, 31.366]], "symbols": ["Zn", "S", "Zn", "S", "Zn", "Se", "Zn", "Se", "Zn", "S", "Zn", "S", "Zn", "Se", "Zn", "S", "Zn", "Se", "Zn", "Se", "Zn", "Se", "Zn", "Se", "Zn", "S", "Zn", "S", "Zn", "Se", "Zn", "Se", "Zn", "S", "Zn", "S", "Zn", "Se", "Zn", "Se", "Zn", "S", "Zn", "S", "Zn", "Se", "Zn", "S", "Zn", "Se", "Zn", "Se", "Zn", "Se", "Zn", "Se", "Zn", "S", "Zn", "S", "Zn", "Se", "Zn", "Se", "Ga", "As", "Ga", "As", "Ga", "As", "Ga", "As", "Ga", "As", "Ga", "As", "Ga", "As", "Ga", "As", "Ga", "As", "Ga", "As", "Ga", "As", "Ga", "As", "Ga", "As", "Ga", "As", "Ga", "As", "Ga", "As", "Ga", "As", "Ga", "As", "Ga", "As", "Ga", "As", "Ga", "As", "Ga", "As", "Ga", "As", "Ga", "As", "Ga", "As", "Ga", "As", "Ga", "As", "Ga", "As", "Ga", "As", "Ga", "As", "Ga", "As", "Ga", "As"], "positions_A": [[0.004, 11.216, 1.022], [0.026, 1.388, 2.86], [1.937, 2.792, 2.822], [1.988, 4.271, 0.996], [0.073, 11.282, 4.738], [0.019, 1.393, 6.746], [1.993, 2.873, 6.802], [1.989, 4.27, 4.783], [0.072, 5.651, 1.025], [0.019, 7.119, 2.862], [1.996, 8.461, 2.878], [1.988, 9.888, 0.993], [0.003, 5.718, 4.741], [0.021, 7.113, 6.75], [1.988, 8.579, 6.732], [1.984, 9.882, 4.773], [3.995, 11.162, 0.973], [3.98, 1.402, 2.863], [6.066, 2.724, 2.879], [6.001, 4.278, 0.989], [3.921, 11.225, 4.794], [3.972, 1.393, 6.749], [5.993, 2.804, 6.731], [6.002, 4.273, 4.776], [3.922, 5.643, 1.032], [3.975, 7.119, 2.863], [5.994, 8.399, 2.825], [6.005, 9.889, 0.999], [3.991, 5.707, 4.734], [3.976, 7.115, 6.748], [6.004, 8.515, 6.801], [6.004, 9.893, 4.779], [0.004, 11.216, 8.713], [0.026, 1.388, 10.551], [1.937, 2.792, 10.513], [1.988, 4.271, 8.687], [0.073, 11.282, 12.429], [0.019, 1.393, 14.437], [1.993, 2.873, 14.494], [1.989, 4.27, 12.474], [0.072, 5.651, 8.717], [0.019, 7.119, 10.553], [1.996, 8.461, 10.569], [1.988, 9.888, 8.684], [0.003, 5.718, 12.432], [0.021, 7.113, 14.441], [1.988, 8.579, 14.423], [1.984, 9.882, 12.464], [3.995, 11.162, 8.664], [3.98, 1.402, 10.554], [6.066, 2.724, 10.57], [6.001, 4.278, 8.68], [3.921, 11.225, 12.485], [3.972, 1.393, 14.44], [5.993, 2.804, 14.422], [6.002, 4.273, 12.467], [3.922, 5.643, 8.723], [3.975, 7.119, 10.554], [5.994, 8.399, 10.516], [6.005, 9.889, 8.691], [3.991, 5.707, 12.425], [3.976, 7.115, 14.44], [6.004, 8.515, 14.492], [6.004, 9.893, 12.471], [0.0, 0.0, 16.381], [0.0, 1.413, 18.379], [1.998, 2.826, 18.379], [1.998, 4.238, 16.381], [0.0, 0.0, 20.377], [0.0, 1.413, 22.375], [1.998, 2.826, 22.375], [1.998, 4.238, 20.377], [0.0, 0.0, 24.373], [0.0, 1.413, 26.371], [1.998, 2.826, 26.371], [1.998, 4.238, 24.373], [0.0, 0.0, 28.369], [0.0, 1.413, 30.367], [1.998, 2.826, 30.367], [1.998, 4.238, 28.369], [0.0, 5.651, 16.381], [0.0, 7.064, 18.379], [1.998, 8.476, 18.379], [1.998, 9.889, 16.381], [0.0, 5.651, 20.377], [0.0, 7.064, 22.375], [1.998, 8.476, 22.375], [1.998, 9.889, 20.377], [0.0, 5.651, 24.373], [0.0, 7.064, 26.371], [1.998, 8.476, 26.371], [1.998, 9.889, 24.373], [0.0, 5.651, 28.369], [0.0, 7.064, 30.367], [1.998, 8.476, 30.367], [1.998, 9.889, 28.369], [3.996, 0.0, 16.381], [3.996, 1.413, 18.379], [5.994, 2.826, 18.379], [5.994, 4.238, 16.381], [3.996, 0.0, 20.377], [3.996, 1.413, 22.375], [5.994, 2.826, 22.375], [5.994, 4.238, 20.377], [3.996, 0.0, 24.373], [3.996, 1.413, 26.371], [5.994, 2.826, 26.371], [5.994, 4.238, 24.373], [3.996, 0.0, 28.369], [3.996, 1.413, 30.367], [5.994, 2.826, 30.367], [5.994, 4.238, 28.369], [3.996, 5.651, 16.381], [3.996, 7.064, 18.379], [5.994, 8.476, 18.379], [5.994, 9.889, 16.381], [3.996, 5.651, 20.377], [3.996, 7.064, 22.375], [5.994, 8.476, 22.375], [5.994, 9.889, 20.377], [3.996, 5.651, 24.373], [3.996, 7.064, 26.371], [5.994, 8.476, 26.371], [5.994, 9.889, 24.373], [3.996, 5.651, 28.369], [3.996, 7.064, 30.367], [5.994, 8.476, 30.367], [5.994, 9.889, 28.369]]}, "superlattice_after_relaxing": {"cell_A": [[7.992, 0.0, 0.0], [0.0, 11.302, 0.0], [0.0, 0.0, 31.366]], "symbols": ["Zn", "S", "Zn", "S", "Zn", "Se", "Zn", "Se", "Zn", "S", "Zn", "S", "Zn", "Se", "Zn", "S", "Zn", "Se", "Zn", "Se", "Zn", "Se", "Zn", "Se", "Zn", "S", "Zn", "S", "Zn", "Se", "Zn", "Se", "Zn", "S", "Zn", "S", "Zn", "Se", "Zn", "Se", "Zn", "S", "Zn", "S", "Zn", "Se", "Zn", "S", "Zn", "Se", "Zn", "Se", "Zn", "Se", "Zn", "Se", "Zn", "S", "Zn", "S", "Zn", "Se", "Zn", "Se", "Ga", "As", "Ga", "As", "Ga", "As", "Ga", "As", "Ga", "As", "Ga", "As", "Ga", "As", "Ga", "As", "Ga", "As", "Ga", "As", "Ga", "As", "Ga", "As", "Ga", "As", "Ga", "As", "Ga", "As", "Ga", "As", "Ga", "As", "Ga", "As", "Ga", "As", "Ga", "As", "Ga", "As", "Ga", "As", "Ga", "As", "Ga", "As", "Ga", "As", "Ga", "As", "Ga", "As", "Ga", "As", "Ga", "As", "Ga", "As", "Ga", "As", "Ga", "As"], "positions_A": [[0.011, 11.2, 0.933], [0.03, 1.301, 2.843], [1.939, 2.703, 2.785], [1.989, 4.196, 0.951], [0.076, 11.199, 4.716], [0.019, 1.315, 6.723], [1.994, 2.794, 6.762], [1.992, 4.191, 4.739], [0.076, 5.634, 0.943], [0.023, 7.038, 2.843], [2.0, 8.377, 2.855], [1.996, 9.818, 0.963], [0.005, 5.639, 4.715], [0.022, 7.035, 6.725], [1.991, 8.5, 6.705], [1.988, 9.804, 4.744], [4.004, 11.146, 0.869], [3.982, 1.313, 2.833], [6.069, 2.63, 2.852], [6.005, 4.215, 0.972], [3.922, 11.15, 4.767], [3.974, 1.315, 6.727], [5.993, 2.729, 6.704], [6.004, 4.192, 4.741], [3.92, 5.618, 0.954], [3.977, 7.037, 2.844], [5.996, 8.313, 2.789], [6.011, 9.814, 0.949], [3.994, 5.628, 4.71], [3.978, 7.036, 6.723], [6.004, 8.438, 6.762], [6.006, 9.814, 4.737], [0.005, 11.139, 8.688], [0.024, 1.303, 10.537], [1.934, 2.71, 10.475], [1.988, 4.191, 8.648], [0.067, 11.186, 12.417], [0.003, 1.362, 14.399], [1.989, 2.84, 14.478], [1.983, 4.193, 12.422], [0.07, 5.574, 8.69], [0.016, 7.039, 10.534], [1.992, 8.383, 10.532], [1.99, 9.812, 8.653], [-0.004, 5.63, 12.411], [0.005, 7.047, 14.422], [1.987, 8.535, 14.423], [1.982, 9.796, 12.428], [3.998, 11.091, 8.65], [3.978, 1.318, 10.554], [6.067, 2.644, 10.548], [6.001, 4.196, 8.657], [3.922, 11.13, 12.488], [3.981, 1.362, 14.422], [5.989, 2.824, 14.478], [5.999, 4.192, 12.443], [3.922, 5.564, 8.692], [3.971, 7.039, 10.528], [5.99, 8.32, 10.477], [6.006, 9.811, 8.653], [3.989, 5.611, 12.39], [3.981, 7.046, 14.401], [5.993, 8.484, 14.494], [6.003, 9.805, 12.43], [-0.0, 0.015, 16.487], [-0.002, 1.51, 18.413], [1.997, 2.922, 18.421], [1.997, 4.283, 16.404], [-0.0, 0.083, 20.404], [0.0, 1.495, 22.4], [1.998, 2.908, 22.416], [1.997, 4.323, 20.422], [0.001, 0.08, 24.394], [-0.001, 1.497, 26.385], [1.998, 2.907, 26.405], [1.998, 4.322, 24.409], [0.004, 0.093, 28.383], [0.009, 1.429, 30.416], [1.999, 2.841, 30.349], [2.0, 4.323, 28.407], [-0.0, 5.664, 16.485], [-0.003, 7.155, 18.413], [1.996, 8.567, 18.401], [1.997, 9.938, 16.387], [-0.0, 5.735, 20.408], [0.001, 7.15, 22.401], [1.998, 8.562, 22.406], [1.997, 9.971, 20.406], [0.001, 5.733, 24.391], [-0.001, 7.141, 26.388], [1.998, 8.551, 26.402], [1.998, 9.969, 24.406], [0.002, 5.742, 28.391], [0.011, 7.112, 30.402], [1.998, 8.51, 30.339], [2.001, 9.981, 28.391], [3.991, 0.019, 16.499], [3.995, 1.511, 18.422], [5.992, 2.925, 18.416], [5.99, 4.283, 16.397], [3.995, 0.081, 20.408], [3.995, 1.496, 22.4], [5.994, 2.906, 22.407], [5.993, 4.324, 20.417], [3.995, 0.079, 24.389], [3.998, 1.5, 26.373], [5.995, 2.913, 26.39], [5.994, 4.324, 24.396], [3.994, 0.098, 28.366], [3.992, 1.427, 30.397], [5.996, 2.809, 30.305], [5.994, 4.321, 28.389], [3.991, 5.671, 16.473], [3.996, 7.156, 18.409], [5.993, 8.572, 18.421], [5.99, 9.94, 16.412], [3.995, 5.735, 20.405], [3.995, 7.15, 22.4], [5.994, 8.56, 22.416], [5.993, 9.972, 20.423], [3.996, 5.733, 24.393], [3.997, 7.141, 26.39], [5.994, 8.556, 26.408], [5.994, 9.971, 24.411], [3.997, 5.745, 28.397], [3.99, 7.11, 30.415], [5.998, 8.496, 30.346], [5.993, 9.98, 28.402]]}, "run_times": ["r²SCAN+rVV10 relaxation of a strained layer in VASP, 2 runs (4 to 32 atoms): 31 to 1,734 s each on 16 vCPUs (AMD EPYC).", "r²SCAN and HSE06 levels of a strained layer in VASP, 2 runs (4 to 32 atoms): 118 to 2,042 s each on 16 vCPUs (AMD EPYC, Intel Xeon).", "r²SCAN levels of a strained layer, without and with spin–orbit coupling, in VASP, 2 runs (4 to 32 atoms): 30 to 611 s each on 16 vCPUs (AMD EPYC).", "r²SCAN relaxation of the superlattice in VASP (128 atoms): 1,684 s on 60 vCPUs (Intel Xeon)."]}